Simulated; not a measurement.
{"formula": "TmPtSb", "space_group": "F-43m", "property": "Mössbauer parameters", "of": {"nucleus": "121Sb"}, "method": {"name": "r²SCAN", "program": "our DFT code", "known_error": "In our tests its isomer shifts missed 16 measured ones by 0.5 mm/s on average, and its quadrupole couplings missed 83 measured ones of various elements, three of them Sb's, by 10% in the median."}, "notes": ["The parameters are for atoms at rest. Velocities are for the γ ray of 37.13 keV.", "The isomer shift is against InSb, from the density at the nucleus by a straight line that is fitted to the measured shifts of 16 sites. In our tests that line put InSb itself at +0.47 mm/s, and not at zero. How well it ranks similar crystals hasn't been tested. Any hyperfine field from the 4f moments of Tm is left out.", "The values leave out spin–orbit coupling.", "The remaining notes are on the crystal's structure and ground state.", "Tm is calculated as trivalent, with its 4f electrons held in the core, so their moment and levels are left out. Its PAW file is pslibrary's, regenerated with an added f projector that was set by agreement with VASP.", "The ground state's band edges weren't searched for again with spin–orbit coupling, so its gap with that may be too wide. The ground state's two gaps alone don't show whether spin–orbit coupling has inverted the bands.", "With spin–orbit coupling a gap in r²SCAN is usually too narrow, unless the bands are inverted, so it needn't be nearer the real one than the gap without.", "The ground state's values with spin–orbit coupling are our DFT code's without it, plus the changes that VASP finds in r²SCAN, since our DFT code can't add it with our PAW files that hold 4f electrons in the core."], "caution": "The crystal's structure or ground state is in some doubt; see the notes after the results.", "structure": {"cell": {"a": 6.511}, "sites": [["Tm", "4a", 0, 0, 0], ["Pt", "4c", 0.25, 0.25, 0.25], ["Sb", "4b", 0.5, 0.5, 0.5]], "relaxed_in": "r²SCAN", "starting_structure": "a calculated one from the Materials Project"}, "values": {"sites": {"Sb": {"isomer_shift_mm_per_s": 1.71, "quadrupole_coupling_mm_per_s": 0}}}, "ground_state": {"method": "r²SCAN", "program": "our DFT code", "energy_above_hull_meV_per_atom": 0, "magnetic_order_without_4f_moments": "none"}, "notes_on_the_results": {"notes": ["By Löwdin's projections, Sb's valence shell holds 1.54 s and 3.68 p electrons. These counts move charge from anions to cations, so they compare only between sites with like neighbours, and to about 0.03 electron. In a few test crystals an s electron was worth about −19 mm/s of shift, and a p electron +1.", "The remaining notes are on the crystal's structure and ground state.", "Without spin–orbit coupling, a narrow gap in r²SCAN of a compound of Sb, Te, Hg or Tl can be too wide as well as too narrow."]}, "run_times": {"this_property": ["Our DFT code, r²SCAN single point with electric field gradients (3 atoms, 8×8×8 k-mesh): 4 s on 4 vCPUs (AMD EPYC).", "Our DFT code, r²SCAN single point (3 atoms, 8×8×8 k-mesh): 3 s on 4 vCPUs (AMD EPYC).", "Together these used 28 vCPU-seconds."]}}